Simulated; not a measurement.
{"formula": "TlPaCl6", "space_group": "C2/m", "property": "effective masses", "method": {"name": "r²SCAN+rVV10 without spin–orbit coupling or phonons, as the bare bands' conductivity masses, averaged over each edge's carriers at 300 K", "program": "The DFT code and BoltzTraP2 26.3.1"}, "notes": ["A carrier's mass is the harmonic mean over directions.", "The distance to the next band is the least at one k-point, among the states within 0.1 eV of the edge.", "A density-of-states mass gives the effective density of states at 300 K, and can lie under the conductivity mass where a band isn't parabolic.", "Values are capped at 50 mₑ. A heavier mass is only rough, and the interpolation's noise can make it far too light.", "In reality an actinide's 5f bands are much changed by spin–orbit coupling and by correlation, which are left out, so the figures for any edge that is made of them are only a rough guide.", "Coordinates of k are in the reciprocal axes of the conventional cell.", "The remaining notes are on the crystal's structure and ground state.", "Few compounds of Pa have been made, so a missing competing phase is likelier than usual.", "Where empty 5f levels set the gap, that in r²SCAN+rVV10 can be far narrower than a hybrid functional's, and we haven't tested it against measurement.", "With spin–orbit coupling a gap in r²SCAN+rVV10 is usually too narrow, so it needn't be nearer the real one than the gap without."], "caution": "Some of these results are doubtful; see the notes after them.", "values": {"electron_mass_mₑ": "over 50", "electron_masses_by_direction_mₑ": {"at 4° from [101]": "over 50", "at 10° from [10−1]": "over 50", "along b": "over 50"}, "electron_density_of_states_mass_mₑ": 33, "effective_density_of_conduction_states_at_300_K_per_cm3": 4.7e+21, "conduction_bottom_at": "near k = (0.75, 0, −0.6)", "distance_to_the_next_conduction_band_eV": 0.18, "hole_mass_mₑ": 1.7, "hole_masses_by_direction_mₑ": {"along b": 1.2, "at 13° from [10−1]": 1.6, "at 2° from [101]": 3.4}, "hole_density_of_states_mass_mₑ": 1.8, "effective_density_of_valence_states_at_300_K_per_cm3": 6e+19, "valence_top_at": "Γ", "distance_to_the_next_valence_band_eV": 0.48}, "structure": {"cell": {"a": 8.029, "b": 9.856, "c": 6.275, "beta": 103.24}, "sites": [["Tl", "2a", 0, 0, 0], ["Pa", "2d", 0, 0.5, 0.5], ["Cl", "4i", 0.2117, 0, 0.6044], ["Cl", "8j", 0.1144, 0.3198, 0.7869]], "relaxed_in": "r²SCAN+rVV10", "starting_structure": "a calculated one from the Alexandria database"}, "ground_state": {"method": "r²SCAN+rVV10", "program": "dft", "energy_above_hull_meV_per_atom": 0, "magnetic_order": "none"}, "notes_on_the_results": {"notes": ["Electrons, whose edge lies at a point near k = (0.75, 0, −0.6): 100 mₑ at 4° from [101], 340 at 10° from [10−1] and 430 along b, with a harmonic mean of 200. Their density-of-states mass, with all bands and valleys, is 32.6 mₑ. At the edge's own wavevector, the next band lies 0.36 eV higher. Among the states within 0.1 eV of the edge, that vertical distance falls to about 0.18 eV.", "With spin–orbit coupling the conduction bottom is at Γ, so the electrons' masses may differ from these.", "The remaining notes are on the crystal's structure and ground state.", "The crystal's relaxation moved far from the starting structure.", "The crystal's strongest bonds, judged by their lengths, formed layers before its relaxation, and now form a three-dimensional network."], "on_the_method": {"known_error": "We have no test on bands as narrow as its electrons', whose masses depend strongly on the functional, and whose real carriers often hop as small polarons."}}, "run_times": {"this_property": ["r²SCAN+rVV10 single point with band energies, 4 runs (8 atoms, 40 k-points): from 9 s (bands at 225 k-points) to 14 s (bands at 320 k-points) on 16 vCPUs (Intel Xeon), summing to 46 s.", "r²SCAN+rVV10 single point with band energies, 2 runs (8 atoms, 40 k-points): 11 s (bands at 1 k-point) and 15 s (bands at 48 k-points) on 4 vCPUs (Intel Xeon).", "BoltzTraP2, band interpolation and Boltzmann transport (8 atoms, 6 bands, 311 irreducible k-points): 5 s on 4 vCPUs (Intel Xeon).", "Together these used 14 vCPU-minutes."]}}